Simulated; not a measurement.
{"formula": "CaGa2O4", "space_group": "Pna2_1", "property": "the electronic and static permittivities, Born charges and optical vibrations at Γ", "method": {"name": "the dielectric response, starting from the crystal as relaxed in r²SCAN0", "program": "our DFT code", "run_in": "r²SCAN0", "as_run": ["Our DFT code calculated the response to a field and the vibrations at Γ by perturbation theory in r²SCAN0, for the relaxed crystal. The force constants come from a coarser k-mesh than usual, and are corrected by the change that r²SCAN shows between the two."], "by_quantity": ["birefringence: r²SCAN0, of the electrons alone, at long wavelengths; in size", "refractive index: r²SCAN0, of the electrons alone, at long wavelengths"], "in_general": "Perturbation theory gives the electronic permittivity and, except in most magnets, the Born charges. Where it can't take the ground state's functional, another stands in. Harmonic vibrations give the ions' part. Against measurements, r²SCAN's electronic permittivity was typically 5% off (HSE06's 2%), at worst 31% high or 66% low, and the top frequency 3%. Across 120 crystals, r²SCAN's static permittivity was typically 4% off below 20, and 21% above. Our DFT code gives the electrons' response and force constants. A repeat uses VASP. Our own scripts take slopes where runs give only forces or Berry phases, impose symmetry and sum rules, find the modes, and apply Gonze and Lee's formulas."}, "notes": ["Our DFT code calculated the response to a field and the vibrations at Γ by perturbation theory in r²SCAN0, for the relaxed crystal. The force constants come from a coarser k-mesh than usual, and are corrected by the change that r²SCAN shows between the two."], "structure": {"cell": {"a": 10.278, "b": 7.696, "c": 9.096}, "sites": [["Ca", "4a", 0.1141, 0.0035, 0], ["Ca", "4a", 0.1796, 0.494, 0.0479], ["Ga", "4a", 0.0941, 0.6853, 0.6711], ["Ga", "4a", 0.1162, 0.284, 0.6723], ["Ga", "4a", 0.1295, 0.692, 0.3445], ["Ga", "4a", 0.1518, 0.24, 0.3452], ["O", "4a", 0.0319, 0.4768, 0.6086], ["O", "4a", 0.0414, 0.2401, 0.8512], ["O", "4a", 0.0469, 0.1744, 0.1943], ["O", "4a", 0.092, 0.1356, 0.515], ["O", "4a", 0.1805, 0.6578, 0.8427], ["O", "4a", 0.1958, 0.4706, 0.3199], ["O", "4a", 0.2051, 0.7462, 0.5218], ["O", "4a", 0.2045, 0.7937, 0.1792]], "relaxed_in": "r²SCAN0", "starting_structure": "a measured one from the Crystallography Open Database"}, "values": {"electronic_permittivity": 2.99, "static_permittivity": 10.7, "refractive_index": 1.73, "birefringence": 0.039, "lowest_optical_vibration_at_Γ_in_cm⁻¹": 59, "highest_vibration_at_Γ_without_the_longitudinal_shift_in_cm⁻¹": 800, "highest_vibration_at_Γ_with_the_longitudinal_shift_in_cm⁻¹": 830}, "notes_on_the_results": {"notes": ["Electronic permittivity ε∞, with the ions held: 3.03 along a, 2.91 along b and 3.04 along c, with a mean of 2.99. Well below the gap and above the vibrations, the mean gives a refractive index of 1.730, and the birefringence is 0.039.", "Born charges in e, as means over directions, with their range over an element's sites: Ca +2.36 to +2.45, Ga +2.65 to +2.78, O −1.98 to −1.93.", "Static permittivity, with the ions free and the cell held: 9.93 along a, 11.6 along b and 10.5 along c, with a mean of 10.7. Of the 7.68 that the ions add to the mean, 0.99 comes from the vibration at 105 cm⁻¹ (kinetic energy 35% Ca, 34% O and 31% Ga). The lowest vibration that adds 0.1 or more is at 59 cm⁻¹ (55% Ga, 28% O and 17% Ca), and adds 0.18. The polar vibrations' mean frequency, weighted by what each adds and taken over inverse squares, is 145 cm⁻¹.", "Optical vibrations at Γ, without the longitudinal shift, run from 59 to 800 cm⁻¹, and number 165. The lowest one's kinetic energy is 55% Ga, 28% O and 17% Ca, and the highest one's 92% O. With the field that a long polar wave brings, the highest frequency in any direction is 830 cm⁻¹."]}, "run_times": {"this_calculation": ["Our DFT code, r²SCAN0 DFPT Γ-point phonons with their ground state (56 atoms, 8 k-points): 6.3 h on 32 vCPUs (Intel Xeon).", "Our DFT code, r²SCAN DFPT Γ-point phonons with their ground state, 2 runs (56 atoms): 2.1 min (8 k-points) and 16 min (3×3×3 k-mesh) on 16 vCPUs.", "Our DFT code, r²SCAN0 single point (56 atoms, 4 k-points): 57 s on 16 vCPUs (Intel Xeon).", "Our DFT code, r²SCAN0 DFPT permittivity and Born charges with their ground state (56 atoms, 4 k-points): 30 min on 32 vCPUs (AMD EPYC).", "Together these used 223 vCPU-hours."]}}